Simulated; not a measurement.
{"material": "amorphous Be₀.₇Mg₀.₃O₁ on GaN", "family": "amorphous insulators on GaN and silicon carbide", "design": {"channel": "GaN", "host": "Be", "guest": "Mg", "share": 0.3, "nitrogen": 0}, "what": "one periodic stack of amorphous Be₀.₇Mg₀.₃O₁ and GaN(0001), with two interfaces", "formula": "Be54Ga120Mg23H18N120O86", "method": "Quenched from the melt with the learned potential PET-MAD, and partly relaxed in r²SCAN with the channel's inner planes held. The barriers use this stack's line-up, HSE06 edges for the channel, and dielectric-dependent PBE0 edges for the vibrating glass. The channel is two mirrored halves, whose backs are capped with hydrogen and face each other across a gap.", "check_against_measurements": {"summary": "Barriers for holes were compared with 18 photoemission values from three groups, mostly of simple oxides on GaN. A change of insulator within one group's values was 0.63 eV off, against 1.03 eV for predicting no change, but among the metal oxides alone it was hardly better than predicting no change. Barriers for electrons failed the same check (1.6 eV off, no better than no change), and oxynitrides, the interface's own dipole and the other properties are unchecked.", "properties": {"barrier for holes": {"bar": "missed, with an error in a change of 0.63 eV, where 0.5 was allowed and predicting no change gives 1.03", "least_change_taken_as_resolved": "0.65 eV"}}, "failed": {"barrier for electrons": "an error in a change of 1.63 eV, against a bar of 0.50 and 1.60 for predicting no change"}}, "known_limit": "Against 12 measured cases on GaN and SiC, ten of this method's conduction edges were within about 0.8 eV, as often high as low. MgO's was about 3 eV too low, and that of an oxide of Al and Ti 1.5 eV too high. So a change in the barrier for electrons between insulators was no better than predicting none.", "caveats": ["By our own rule, a cell is partly crystallised if its cations' strongest Bragg peak is over half a perfect crystal's. Glassy ones have 0.15 to 0.4 of it, and some lie between.", "The hybrid's gaps of these glasses can miss those of real films by about 2 eV either way. Silica's is 9.9 eV against a measured 8.9 (Afanas'ev and Stesmans, 2000), and MgO's barriers on GaN are 2.3 eV for holes and 0.1 for electrons, against a measured 1.2 and 2.8 (Supardan and colleagues, 2019)."], "quench_ps": 14.7, "partly_crystallised": false, "strongest_bragg_peak_of_the_cations": 0.166, "barriers_ev": {"electrons": 2.727, "holes": 1.484}, "r2scan_gap_at_one_k_point_ev": 2.087, "largest_force_left_ev_angstrom": 0.125, "structure_from_learned_potential": {"lattice_angstrom": [[9.567, 5.524, 0.0], [-9.567, 5.524, 0.0], [0.0, 0.0, 46.314]], "sites_fractional": [["Ga", 0.0044, 0.5038, 0.6053], ["Ga", 0.1713, 0.8386, 0.6058], ["Ga", 0.9983, 0.9985, 0.6062], ["Ga", 0.1669, 0.3272, 0.6071], ["Ga", 0.3292, 0.6658, 0.6067], ["Ga", 0.3373, 0.1707, 0.6049], ["Ga", 0.5068, 0.5084, 0.6073], ["Ga", 0.6664, 0.8343, 0.6033], ["Ga", 0.4977, 0.0051, 0.607], ["Ga", 0.6639, 0.3351, 0.6033], ["Ga", 0.8359, 0.6723, 0.6043], ["Ga", 0.8343, 0.1662, 0.6035], ["N", 0.1675, 0.6699, 0.5916], ["N", 0.337, 0.0051, 0.5912], ["N", 0.1658, 0.1625, 0.5919], ["N", 0.3331, 0.4992, 0.5939], ["N", 0.4966, 0.8353, 0.5935], ["N", 0.5007, 0.341, 0.5911], ["N", 0.6687, 0.6698, 0.5905], ["N", 0.8345, 0.0001, 0.5909], ["N", 0.6663, 0.1663, 0.5914], ["N", 0.8358, 0.5031, 0.5923], ["N", 0.0044, 0.8374, 0.5915], ["N", 0.004, 0.335, 0.5921], ["Ga", 0.1669, 0.6674, 0.5497], ["Ga", 0.334, 0.0007, 0.5496], ["Ga", 0.1664, 0.1658, 0.5498], ["Ga", 0.3334, 0.4996, 0.5508], ["Ga", 0.4988, 0.8337, 0.5502], ["Ga", 0.4996, 0.3347, 0.5494], ["Ga", 0.6665, 0.6662, 0.5491], ["Ga", 0.8342, 0.9999, 0.5491], ["Ga", 0.666, 0.1658, 0.5494], ["Ga", 0.8341, 0.5007, 0.5497], ["Ga", 0.0012, 0.8345, 0.5496], ["Ga", 0.0014, 0.3338, 0.5498], ["N", 0.0, 0.5, 0.5359], ["N", 0.1667, 0.8333, 0.5359], ["N", 0.0, 0.0, 0.5359], ["N", 0.1667, 0.3333, 0.5359], ["N", 0.3333, 0.6667, 0.5359], ["N", 0.3333, 0.1667, 0.5359], ["N", 0.5, 0.5, 0.5359], ["N", 0.6667, 0.8333, 0.5359], ["N", 0.5, 0.0, 0.5359], ["N", 0.6667, 0.3333, 0.5359], ["N", 0.8333, 0.6667, 0.5359], ["N", 0.8333, 0.1667, 0.5359], ["Ga", 0.0, 0.5, 0.4937], ["Ga", 0.1667, 0.8333, 0.4937], ["Ga", 0.0, 0.0, 0.4937], ["Ga", 0.1667, 0.3333, 0.4937], ["Ga", 0.3333, 0.6667, 0.4937], ["Ga", 0.3333, 0.1667, 0.4937], ["Ga", 0.5, 0.5, 0.4937], ["Ga", 0.6667, 0.8333, 0.4937], ["Ga", 0.5, 0.0, 0.4937], ["Ga", 0.6667, 0.3333, 0.4937], ["Ga", 0.8333, 0.6667, 0.4937], ["Ga", 0.8333, 0.1667, 0.4937], ["N", 0.1667, 0.6667, 0.4798], ["N", 0.3333, 1.0, 0.4798], ["N", 0.1667, 0.1667, 0.4798], ["N", 0.3333, 0.5, 0.4798], ["N", 0.5, 0.8333, 0.4798], ["N", 0.5, 0.3333, 0.4798], ["N", 0.6667, 0.6667, 0.4798], ["N", 0.8333, 1.0, 0.4798], ["N", 0.6667, 0.1667, 0.4798], ["N", 0.8333, 0.5, 0.4798], ["N", 0.0, 0.8333, 0.4798], ["N", 1.0, 0.3333, 0.4798], ["Ga", 0.1667, 0.6667, 0.4376], ["Ga", 0.3333, 1.0, 0.4376], ["Ga", 0.1667, 0.1667, 0.4376], ["Ga", 0.3333, 0.5, 0.4376], ["Ga", 0.5, 0.8333, 0.4376], ["Ga", 0.5, 0.3333, 0.4376], ["Ga", 0.6667, 0.6667, 0.4376], ["Ga", 0.8333, 1.0, 0.4376], ["Ga", 0.6667, 0.1667, 0.4376], ["Ga", 0.8333, 0.5, 0.4376], ["Ga", 0.0, 0.8333, 0.4376], ["Ga", 1.0, 0.3333, 0.4376], ["N", 0.0, 0.5, 0.4238], ["N", 0.1667, 0.8333, 0.4238], ["N", 0.0, 0.0, 0.4238], ["N", 0.1667, 0.3333, 0.4238], ["N", 0.3333, 0.6667, 0.4238], ["N", 0.3333, 0.1667, 0.4238], ["N", 0.5, 0.5, 0.4238], ["N", 0.6667, 0.8333, 0.4238], ["N", 0.5, 0.0, 0.4238], ["N", 0.6667, 0.3333, 0.4238], ["N", 0.8333, 0.6667, 0.4238], ["N", 0.8333, 0.1667, 0.4238], ["Ga", 0.0, 0.5, 0.3815], ["Ga", 0.1667, 0.8333, 0.3815], ["Ga", 0.0, 0.0, 0.3815], ["Ga", 0.1667, 0.3333, 0.3815], ["Ga", 0.3333, 0.6667, 0.3815], ["Ga", 0.3333, 0.1667, 0.3815], ["Ga", 0.5, 0.5, 0.3815], ["Ga", 0.6667, 0.8333, 0.3815], ["Ga", 0.5, 0.0, 0.3815], ["Ga", 0.6667, 0.3333, 0.3815], ["Ga", 0.8333, 0.6667, 0.3815], ["Ga", 0.8333, 0.1667, 0.3815], ["N", 0.1667, 0.6667, 0.3677], ["N", 0.3333, 1.0, 0.3677], ["N", 0.1667, 0.1667, 0.3677], ["N", 0.3333, 0.5, 0.3677], ["N", 0.5, 0.8333, 0.3677], ["N", 0.5, 0.3333, 0.3677], ["N", 0.6667, 0.6667, 0.3677], ["N", 0.8333, 1.0, 0.3677], ["N", 0.6667, 0.1667, 0.3677], ["N", 0.8333, 0.5, 0.3677], ["N", 0.0, 0.8333, 0.3677], ["N", 1.0, 0.3333, 0.3677], ["H", 0.3333, 1.0, 0.3457], ["H", 0.1667, 0.1667, 0.3457], ["H", 0.3333, 0.5, 0.3457], ["H", 0.5, 0.8333, 0.3457], ["H", 0.6667, 0.6667, 0.3457], ["H", 0.6667, 0.1667, 0.3457], ["H", 0.8333, 0.5, 0.3457], ["H", 0.0, 0.8333, 0.3457], ["H", 1.0, 0.3333, 0.3457], ["Ga", 0.9997, 0.5023, 0.9977], ["Ga", 0.1689, 0.8316, 0.001], ["Ga", 0.9994, 0.9969, 0.0013], ["Ga", 0.163, 0.3324, 0.9992], ["Ga", 0.3302, 0.6636, 0.0016], ["Ga", 0.3293, 0.1609, 0.0002], ["Ga", 0.4901, 0.4981, 0.0005], ["Ga", 0.6633, 0.8275, 0.0039], ["Ga", 0.4972, 0.9931, 0.9999], ["Ga", 0.6649, 0.332, 0.9986], ["Ga", 0.8269, 0.6663, 0.0006], ["Ga", 0.8233, 0.1584, 0.9996], ["N", 0.1633, 0.6634, 0.0144], ["N", 0.3348, 0.9987, 0.0145], ["N", 0.1637, 0.1663, 0.0136], ["N", 0.326, 0.4961, 0.0152], ["N", 0.497, 0.8291, 0.0153], ["N", 0.4971, 0.3322, 0.0121], ["N", 0.6595, 0.6591, 0.0155], ["N", 0.8319, 0.9981, 0.0146], ["N", 0.6599, 0.164, 0.0137], ["N", 0.8312, 0.4996, 0.0126], ["N", 0.9993, 0.8288, 0.0142], ["N", 0.9925, 0.3297, 0.0116], ["Ga", 0.1658, 0.6659, 0.0562], ["Ga", 0.3341, 0.0, 0.0563], ["Ga", 0.1665, 0.1672, 0.0559], ["Ga", 0.3325, 0.4995, 0.0566], ["Ga", 0.4992, 0.833, 0.0569], ["Ga", 0.5002, 0.3333, 0.0554], ["Ga", 0.6658, 0.6651, 0.057], ["Ga", 0.8338, 0.0007, 0.0565], ["Ga", 0.6656, 0.1664, 0.0558], ["Ga", 0.8335, 0.4998, 0.0553], ["Ga", 0.0001, 0.8325, 0.0563], ["Ga", 0.9992, 0.3332, 0.055], ["N", 0.0, 0.5, 0.0699], ["N", 0.1667, 0.8333, 0.0699], ["N", 0.0, 0.0, 0.0699], ["N", 0.1667, 0.3333, 0.0699], ["N", 0.3333, 0.6667, 0.0699], ["N", 0.3333, 0.1667, 0.0699], ["N", 0.5, 0.5, 0.0699], ["N", 0.6667, 0.8333, 0.0699], ["N", 0.5, 0.0, 0.0699], ["N", 0.6667, 0.3333, 0.0699], ["N", 0.8333, 0.6667, 0.0699], ["N", 0.8333, 0.1667, 0.0699], ["Ga", 0.0, 0.5, 0.1122], ["Ga", 0.1667, 0.8333, 0.1122], ["Ga", 0.0, 0.0, 0.1122], ["Ga", 0.1667, 0.3333, 0.1122], ["Ga", 0.3333, 0.6667, 0.1122], ["Ga", 0.3333, 0.1667, 0.1122], ["Ga", 0.5, 0.5, 0.1122], ["Ga", 0.6667, 0.8333, 0.1122], ["Ga", 0.5, 0.0, 0.1122], ["Ga", 0.6667, 0.3333, 0.1122], ["Ga", 0.8333, 0.6667, 0.1122], ["Ga", 0.8333, 0.1667, 0.1122], ["N", 0.1667, 0.6667, 0.126], ["N", 0.3333, 1.0, 0.126], ["N", 0.1667, 0.1667, 0.126], ["N", 0.3333, 0.5, 0.126], ["N", 0.5, 0.8333, 0.126], ["N", 0.5, 0.3333, 0.126], ["N", 0.6667, 0.6667, 0.126], ["N", 0.8333, 1.0, 0.126], ["N", 0.6667, 0.1667, 0.126], ["N", 0.8333, 0.5, 0.126], ["N", 0.0, 0.8333, 0.126], ["N", 1.0, 0.3333, 0.126], ["Ga", 0.1667, 0.6667, 0.1682], ["Ga", 0.3333, 1.0, 0.1682], ["Ga", 0.1667, 0.1667, 0.1682], ["Ga", 0.3333, 0.5, 0.1682], ["Ga", 0.5, 0.8333, 0.1682], ["Ga", 0.5, 0.3333, 0.1682], ["Ga", 0.6667, 0.6667, 0.1682], ["Ga", 0.8333, 1.0, 0.1682], ["Ga", 0.6667, 0.1667, 0.1682], ["Ga", 0.8333, 0.5, 0.1682], ["Ga", 0.0, 0.8333, 0.1682], ["Ga", 1.0, 0.3333, 0.1682], ["N", 0.0, 0.5, 0.1821], ["N", 0.1667, 0.8333, 0.1821], ["N", 0.0, 0.0, 0.1821], ["N", 0.1667, 0.3333, 0.1821], ["N", 0.3333, 0.6667, 0.1821], ["N", 0.3333, 0.1667, 0.1821], ["N", 0.5, 0.5, 0.1821], ["N", 0.6667, 0.8333, 0.1821], ["N", 0.5, 0.0, 0.1821], ["N", 0.6667, 0.3333, 0.1821], ["N", 0.8333, 0.6667, 0.1821], ["N", 0.8333, 0.1667, 0.1821], ["Ga", 0.0, 0.5, 0.2243], ["Ga", 0.1667, 0.8333, 0.2243], ["Ga", 0.0, 0.0, 0.2243], ["Ga", 0.1667, 0.3333, 0.2243], ["Ga", 0.3333, 0.6667, 0.2243], ["Ga", 0.3333, 0.1667, 0.2243], ["Ga", 0.5, 0.5, 0.2243], ["Ga", 0.6667, 0.8333, 0.2243], ["Ga", 0.5, 0.0, 0.2243], ["Ga", 0.6667, 0.3333, 0.2243], ["Ga", 0.8333, 0.6667, 0.2243], ["Ga", 0.8333, 0.1667, 0.2243], ["N", 0.1667, 0.6667, 0.2381], ["N", 0.3333, 1.0, 0.2381], ["N", 0.1667, 0.1667, 0.2381], ["N", 0.3333, 0.5, 0.2381], ["N", 0.5, 0.8333, 0.2381], ["N", 0.5, 0.3333, 0.2381], ["N", 0.6667, 0.6667, 0.2381], ["N", 0.8333, 1.0, 0.2381], ["N", 0.6667, 0.1667, 0.2381], ["N", 0.8333, 0.5, 0.2381], ["N", 0.0, 0.8333, 0.2381], ["N", 1.0, 0.3333, 0.2381], ["H", 0.3333, 1.0, 0.2602], ["H", 0.1667, 0.1667, 0.2602], ["H", 0.3333, 0.5, 0.2602], ["H", 0.5, 0.8333, 0.2602], ["H", 0.6667, 0.6667, 0.2602], ["H", 0.6667, 0.1667, 0.2602], ["H", 0.8333, 0.5, 0.2602], ["H", 0.0, 0.8333, 0.2602], ["H", 1.0, 0.3333, 0.2602], ["O", 0.6159, 0.033, 0.7696], ["O", 0.0072, 0.5251, 0.9576], ["Mg", 0.5356, 0.9201, 0.7355], ["O", 0.1576, 0.6495, 0.8609], ["O", 0.0582, 0.9941, 0.7728], ["O", 0.9895, 0.6626, 0.9042], ["Be", 0.5122, 0.3061, 0.7946], ["O", 0.1933, 0.8657, 0.6443], ["O", 0.7284, 0.474, 0.9067], ["O", 0.8511, 0.7177, 0.6428], ["O", 0.4609, 0.1605, 0.7842], ["Be", 0.8228, 0.8327, 0.953], ["Be", 0.604, 0.5118, 0.9007], ["O", 0.8458, 0.3872, 0.8038], ["O", 0.8969, 0.847, 0.8323], ["Be", 0.3071, 0.5229, 0.9479], ["Be", 0.6445, 0.9472, 0.9508], ["Be", 0.2712, 0.8116, 0.7621], ["Be", 0.7057, 0.2062, 0.9465], ["Be", 0.0019, 0.7334, 0.7294], ["Be", 0.1504, 0.5437, 0.6603], ["O", 0.9667, 0.5674, 0.7292], ["Be", 0.9906, 0.1543, 0.658], ["Be", 0.5372, 0.3924, 0.85], ["O", 0.496, 0.0262, 0.6486], ["Be", 0.6676, 0.2676, 0.711], ["Mg", 0.007, 0.4416, 0.8604], ["Be", 0.8268, 0.2413, 0.8083], ["O", 0.1533, 0.0603, 0.8259], ["Be", 0.8201, 0.2529, 0.8972], ["Be", 0.8219, 0.0269, 0.9167], ["O", 0.3495, 0.7358, 0.7489], ["Mg", 0.0371, 0.3784, 0.9321], ["O", 0.5646, 0.5158, 0.8681], ["O", 0.4077, 0.252, 0.8566], ["O", 0.9171, 0.1815, 0.9096], ["O", 0.3735, 0.5068, 0.7422], ["Be", 0.8553, 0.4896, 0.7063], ["O", 0.968, 0.9914, 0.648], ["O", 0.6019, 0.7743, 0.7394], ["Be", 0.5691, 0.5148, 0.805], ["O", 0.4866, 0.6959, 0.686], ["O", 0.8722, 0.5159, 0.8549], ["Mg", 0.2491, 0.8137, 0.8345], ["O", 0.9806, 0.7647, 0.6923], ["O", 0.6589, 0.9323, 0.9175], ["O", 0.6751, 0.8375, 0.6435], ["Be", 0.2122, 0.3696, 0.8932], ["Be", 0.6336, 0.8004, 0.706], ["O", 0.2541, 0.2196, 0.7454], ["O", 0.5436, 0.5459, 0.6463], ["O", 0.5894, 0.9817, 0.8672], ["O", 0.8638, 0.7378, 0.7388], ["Be", 0.056, 0.7005, 0.8737], ["Mg", 0.8635, 0.4079, 0.7601], ["Mg", 0.3308, 0.3058, 0.94], ["Mg", 0.6649, 0.002, 0.6624], ["O", 0.8588, 0.9016, 0.9183], ["O", 0.9268, 0.4121, 0.9019], ["Be", 0.7028, 0.1018, 0.8511], ["O", 0.9743, 0.9574, 0.9628], ["O", 0.7676, 0.5425, 0.6897], ["O", 0.7925, 0.6725, 0.9607], ["Mg", 0.3688, 0.1866, 0.7129], ["O", 0.6721, 0.8173, 0.9636], ["Mg", 0.507, 0.9968, 0.9031], ["Mg", 0.3406, 0.4899, 0.701], ["O", 0.1858, 0.3637, 0.9596], ["O", 0.74, 0.7674, 0.6875], ["Be", 0.0565, 0.919, 0.8406], ["O", 0.9687, 0.1693, 0.69], ["Be", 0.3722, 0.7265, 0.6746], ["Be", 0.3806, 0.2343, 0.8925], ["O", 0.2948, 0.6473, 0.6462], ["Be", 0.0961, 0.1024, 0.7498], ["Be", 0.5118, 0.1824, 0.6576], ["O", 0.7645, 0.9056, 0.7946], ["O", 0.1716, 0.5117, 0.6924], ["O", 0.3239, 0.6642, 0.9614], ["O", 0.6693, 0.2842, 0.7437], ["O", 0.6201, 0.651, 0.9163], ["O", 0.302, 0.1374, 0.9611], ["Be", 0.2925, 0.2713, 0.6596], ["Be", 0.3546, 0.3755, 0.7577], ["O", 0.904, 0.1707, 0.7929], ["Mg", 0.492, 0.0197, 0.8036], ["O", 0.3701, 0.2003, 0.6442], ["Mg", 0.3084, 0.6583, 0.8865], ["Be", 0.8566, 0.9119, 0.8586], ["O", 0.4574, 0.6948, 0.8604], ["O", 0.0067, 0.4913, 0.6456], ["Mg", 0.8273, 0.3284, 0.6564], ["Be", 0.8175, 0.8382, 0.6558], ["O", 0.2156, 0.8526, 0.9618], ["Be", 0.859, 0.0666, 0.7106], ["Be", 0.5708, 0.647, 0.8539], ["Be", 0.6047, 0.6449, 0.9488], ["O", 0.823, 0.3396, 0.6975], ["O", 0.2459, 0.2518, 0.8985], ["O", 0.4898, 0.3328, 0.9154], ["Be", 0.9391, 0.1984, 0.7605], ["O", 0.8379, 0.2274, 0.863], ["Be", 0.8812, 0.6593, 0.6698], ["Be", 0.626, 0.325, 0.9197], ["Mg", 0.0939, 0.9294, 0.6693], ["O", 0.9282, 0.0722, 0.741], ["O", 0.6177, 0.653, 0.8192], ["O", 0.1363, 0.9557, 0.9203], ["O", 0.3306, 0.8217, 0.6906], ["Be", 0.4445, 0.6647, 0.7476], ["O", 0.6222, 0.4101, 0.8202], ["O", 0.1167, 0.8607, 0.8637], ["O", 0.4583, 0.4048, 0.7846], ["Be", 0.2983, 0.9275, 0.7159], ["Mg", 0.133, 0.7006, 0.9326], ["Be", 0.2278, 0.9899, 0.9481], ["Be", 0.7882, 0.4471, 0.8273], ["Be", 0.6981, 0.8039, 0.9046], ["Be", 0.2022, 0.9543, 0.8915], ["O", 0.3587, 0.0693, 0.8908], ["Be", 0.5479, 0.139, 0.7567], ["Mg", 0.8444, 0.5404, 0.941], ["O", 0.7678, 0.1199, 0.9608], ["O", 0.3691, 0.3421, 0.6875], ["O", 0.6954, 0.975, 0.703], ["Mg", 0.5759, 0.4177, 0.6716], ["O", 0.5032, 0.9488, 0.9604], ["O", 0.2465, 0.4944, 0.9139], ["O", 0.9832, 0.3366, 0.748], ["Be", 0.3696, 0.8154, 0.9481], ["Mg", 0.0036, 0.3439, 0.7077], ["O", 0.9634, 0.0656, 0.8613], ["Be", 0.314, 0.9241, 0.6676], ["O", 0.7065, 0.8172, 0.8693], ["Mg", 0.1803, 0.1957, 0.8563], ["Mg", 0.2413, 0.031, 0.7892], ["Mg", 0.9735, 0.0358, 0.8064], ["O", 0.2738, 0.8612, 0.7926], ["Be", 0.0077, 0.9556, 0.9302], ["Be", 0.8208, 0.71, 0.7071], ["O", 0.3936, 0.0025, 0.8381], ["Be", 0.59, 0.6881, 0.6626], ["O", 0.6921, 0.3324, 0.9585], ["O", 0.6647, 0.1989, 0.9138], ["O", 0.6907, 0.1049, 0.8187], ["O", 0.463, 0.5149, 0.9605], ["Mg", 0.8145, 0.8663, 0.7558], ["Be", 0.3921, 0.103, 0.8578], ["Be", 0.9598, 0.1939, 0.8746], ["O", 0.4319, 0.0303, 0.7341], ["O", 0.8381, 0.1608, 0.6436], ["O", 0.6536, 0.3183, 0.6427], ["O", 0.3317, 0.8058, 0.9152], ["Be", 0.7523, 0.7909, 0.8151], ["O", 0.1557, 0.2729, 0.6462], ["O", 0.2667, 0.0087, 0.6911], ["Be", 0.7266, 0.0297, 0.7917], ["O", 0.1146, 0.3368, 0.8665], ["Be", 0.8666, 0.5127, 0.89], ["Be", 0.5771, 0.8421, 0.865], ["O", 0.1716, 0.8157, 0.737], ["O", 0.5457, 0.2354, 0.6904], ["Mg", 0.1828, 0.6537, 0.7204]]}, "structure_after_r2scan": {"lattice_angstrom": [[9.567, 5.524, 0.0], [-9.567, 5.524, 0.0], [0.0, 0.0, 46.314]], "sites_fractional": [["Ga", 0.0071, 0.5047, 0.6052], ["Ga", 0.1741, 0.8397, 0.6057], ["Ga", 0.0009, 0.9994, 0.6063], ["Ga", 0.1695, 0.3282, 0.607], ["Ga", 0.3315, 0.6661, 0.6064], ["Ga", 0.3397, 0.1712, 0.6049], ["Ga", 0.5095, 0.5092, 0.607], ["Ga", 0.6692, 0.8352, 0.6034], ["Ga", 0.5004, 0.006, 0.607], ["Ga", 0.6664, 0.3359, 0.6033], ["Ga", 0.8386, 0.6733, 0.6044], ["Ga", 0.8373, 0.1673, 0.6037], ["N", 0.1698, 0.6709, 0.5915], ["N", 0.3399, 0.006, 0.5911], ["N", 0.1681, 0.1633, 0.5918], ["N", 0.3356, 0.4998, 0.5936], ["N", 0.4992, 0.836, 0.5934], ["N", 0.5032, 0.3416, 0.5909], ["N", 0.6716, 0.6712, 0.5905], ["N", 0.8372, 0.0012, 0.5909], ["N", 0.6691, 0.1673, 0.5914], ["N", 0.8383, 0.5042, 0.5923], ["N", 0.0068, 0.8384, 0.5915], ["N", 0.0065, 0.3358, 0.592], ["Ga", 0.1671, 0.6676, 0.5497], ["Ga", 0.3343, 0.0009, 0.5496], ["Ga", 0.1666, 0.1658, 0.5499], ["Ga", 0.3336, 0.4995, 0.5507], ["Ga", 0.4991, 0.834, 0.5503], ["Ga", 0.4999, 0.3348, 0.5494], ["Ga", 0.6668, 0.6664, 0.5491], ["Ga", 0.8345, 0.0001, 0.5492], ["Ga", 0.6663, 0.1659, 0.5495], ["Ga", 0.8343, 0.501, 0.5498], ["Ga", 0.0014, 0.8347, 0.5497], ["Ga", 0.0016, 0.334, 0.5498], ["N", 0.0, 0.5, 0.5359], ["N", 0.1667, 0.8333, 0.5359], ["N", 0.0, 0.0, 0.5359], ["N", 0.1667, 0.3333, 0.5359], ["N", 0.3333, 0.6667, 0.5359], ["N", 0.3333, 0.1667, 0.5359], ["N", 0.5, 0.5, 0.5359], ["N", 0.6667, 0.8333, 0.5359], ["N", 0.5, 0.0, 0.5359], ["N", 0.6667, 0.3333, 0.5359], ["N", 0.8333, 0.6667, 0.5359], ["N", 0.8333, 0.1667, 0.5359], ["Ga", 0.0, 0.5, 0.4937], ["Ga", 0.1667, 0.8333, 0.4937], ["Ga", 0.0, 0.0, 0.4937], ["Ga", 0.1667, 0.3333, 0.4937], ["Ga", 0.3333, 0.6667, 0.4937], ["Ga", 0.3333, 0.1667, 0.4937], ["Ga", 0.5, 0.5, 0.4937], ["Ga", 0.6667, 0.8333, 0.4937], ["Ga", 0.5, 0.0, 0.4937], ["Ga", 0.6667, 0.3333, 0.4937], ["Ga", 0.8333, 0.6667, 0.4937], ["Ga", 0.8333, 0.1667, 0.4937], ["N", 0.1667, 0.6667, 0.4798], ["N", 0.3333, 1.0, 0.4798], ["N", 0.1667, 0.1667, 0.4798], ["N", 0.3333, 0.5, 0.4798], ["N", 0.5, 0.8333, 0.4798], ["N", 0.5, 0.3333, 0.4798], ["N", 0.6667, 0.6667, 0.4798], ["N", 0.8333, 1.0, 0.4798], ["N", 0.6667, 0.1667, 0.4798], ["N", 0.8333, 0.5, 0.4798], ["N", 0.0, 0.8333, 0.4798], ["N", 1.0, 0.3333, 0.4798], ["Ga", 0.1667, 0.6667, 0.4376], ["Ga", 0.3333, 1.0, 0.4376], ["Ga", 0.1667, 0.1667, 0.4376], ["Ga", 0.3333, 0.5, 0.4376], ["Ga", 0.5, 0.8333, 0.4376], ["Ga", 0.5, 0.3333, 0.4376], ["Ga", 0.6667, 0.6667, 0.4376], ["Ga", 0.8333, 1.0, 0.4376], ["Ga", 0.6667, 0.1667, 0.4376], ["Ga", 0.8333, 0.5, 0.4376], ["Ga", 0.0, 0.8333, 0.4376], ["Ga", 1.0, 0.3333, 0.4376], ["N", 0.0, 0.5, 0.4238], ["N", 0.1667, 0.8333, 0.4238], ["N", 0.0, 0.0, 0.4238], ["N", 0.1667, 0.3333, 0.4238], ["N", 0.3333, 0.6667, 0.4238], ["N", 0.3333, 0.1667, 0.4238], ["N", 0.5, 0.5, 0.4238], ["N", 0.6667, 0.8333, 0.4238], ["N", 0.5, 0.0, 0.4238], ["N", 0.6667, 0.3333, 0.4238], ["N", 0.8333, 0.6667, 0.4238], ["N", 0.8333, 0.1667, 0.4238], ["Ga", 0.0, 0.5, 0.3815], ["Ga", 0.1667, 0.8333, 0.3815], ["Ga", 0.0, 0.0, 0.3815], ["Ga", 0.1667, 0.3333, 0.3815], ["Ga", 0.3333, 0.6667, 0.3815], ["Ga", 0.3333, 0.1667, 0.3815], ["Ga", 0.5, 0.5, 0.3815], ["Ga", 0.6667, 0.8333, 0.3815], ["Ga", 0.5, 0.0, 0.3815], ["Ga", 0.6667, 0.3333, 0.3815], ["Ga", 0.8333, 0.6667, 0.3815], ["Ga", 0.8333, 0.1667, 0.3815], ["N", 0.1667, 0.6667, 0.3677], ["N", 0.3333, 1.0, 0.3677], ["N", 0.1667, 0.1667, 0.3677], ["N", 0.3333, 0.5, 0.3677], ["N", 0.5, 0.8333, 0.3677], ["N", 0.5, 0.3333, 0.3677], ["N", 0.6667, 0.6667, 0.3677], ["N", 0.8333, 1.0, 0.3677], ["N", 0.6667, 0.1667, 0.3677], ["N", 0.8333, 0.5, 0.3677], ["N", 0.0, 0.8333, 0.3677], ["N", 1.0, 0.3333, 0.3677], ["H", 0.3333, 1.0, 0.3457], ["H", 0.1667, 0.1667, 0.3457], ["H", 0.3333, 0.5, 0.3457], ["H", 0.5, 0.8333, 0.3457], ["H", 0.6667, 0.6667, 0.3457], ["H", 0.6667, 0.1667, 0.3457], ["H", 0.8333, 0.5, 0.3457], ["H", 0.0, 0.8333, 0.3457], ["H", 1.0, 0.3333, 0.3457], ["Ga", 0.9996, 0.5015, 0.9983], ["Ga", 0.1671, 0.8322, 0.0013], ["Ga", 0.9992, 0.9976, 0.0011], ["Ga", 0.1629, 0.332, 0.9996], ["Ga", 0.3293, 0.6639, 0.0016], ["Ga", 0.3293, 0.1606, 0.0004], ["Ga", 0.4903, 0.4987, 0.0003], ["Ga", 0.6636, 0.827, 0.0035], ["Ga", 0.4967, 0.9923, 0.9997], ["Ga", 0.6655, 0.3327, 0.9987], ["Ga", 0.8301, 0.6675, 0.0007], ["Ga", 0.8232, 0.1584, 0.9999], ["N", 0.1634, 0.6641, 0.0145], ["N", 0.3351, 0.9985, 0.0146], ["N", 0.164, 0.1662, 0.0138], ["N", 0.3264, 0.4969, 0.0152], ["N", 0.4973, 0.8287, 0.0151], ["N", 0.4973, 0.3329, 0.0121], ["N", 0.6606, 0.6592, 0.0152], ["N", 0.8312, 0.9976, 0.0146], ["N", 0.6594, 0.1637, 0.0137], ["N", 0.8318, 0.4996, 0.0129], ["N", 0.9996, 0.8311, 0.0146], ["N", 0.9925, 0.3292, 0.0121], ["Ga", 0.1658, 0.6661, 0.0562], ["Ga", 0.3342, 1.0, 0.0562], ["Ga", 0.1663, 0.1671, 0.0559], ["Ga", 0.3325, 0.4996, 0.0566], ["Ga", 0.4993, 0.833, 0.0567], ["Ga", 0.5002, 0.3335, 0.0553], ["Ga", 0.6659, 0.6651, 0.0567], ["Ga", 0.8337, 0.0005, 0.0564], ["Ga", 0.6653, 0.1663, 0.0557], ["Ga", 0.8335, 0.5, 0.0554], ["Ga", 0.0001, 0.8329, 0.0563], ["Ga", 0.9991, 0.3331, 0.0551], ["N", 0.0, 0.5, 0.0699], ["N", 0.1667, 0.8333, 0.0699], ["N", 0.0, 0.0, 0.0699], ["N", 0.1667, 0.3333, 0.0699], ["N", 0.3333, 0.6667, 0.0699], ["N", 0.3333, 0.1667, 0.0699], ["N", 0.5, 0.5, 0.0699], ["N", 0.6667, 0.8333, 0.0699], ["N", 0.5, 0.0, 0.0699], ["N", 0.6667, 0.3333, 0.0699], ["N", 0.8333, 0.6667, 0.0699], ["N", 0.8333, 0.1667, 0.0699], ["Ga", 0.0, 0.5, 0.1122], ["Ga", 0.1667, 0.8333, 0.1122], ["Ga", 0.0, 0.0, 0.1122], ["Ga", 0.1667, 0.3333, 0.1122], ["Ga", 0.3333, 0.6667, 0.1122], ["Ga", 0.3333, 0.1667, 0.1122], ["Ga", 0.5, 0.5, 0.1122], ["Ga", 0.6667, 0.8333, 0.1122], ["Ga", 0.5, 0.0, 0.1122], ["Ga", 0.6667, 0.3333, 0.1122], ["Ga", 0.8333, 0.6667, 0.1122], ["Ga", 0.8333, 0.1667, 0.1122], ["N", 0.1667, 0.6667, 0.126], ["N", 0.3333, 1.0, 0.126], ["N", 0.1667, 0.1667, 0.126], ["N", 0.3333, 0.5, 0.126], ["N", 0.5, 0.8333, 0.126], ["N", 0.5, 0.3333, 0.126], ["N", 0.6667, 0.6667, 0.126], ["N", 0.8333, 1.0, 0.126], ["N", 0.6667, 0.1667, 0.126], ["N", 0.8333, 0.5, 0.126], ["N", 0.0, 0.8333, 0.126], ["N", 1.0, 0.3333, 0.126], ["Ga", 0.1667, 0.6667, 0.1682], ["Ga", 0.3333, 1.0, 0.1682], ["Ga", 0.1667, 0.1667, 0.1682], ["Ga", 0.3333, 0.5, 0.1682], ["Ga", 0.5, 0.8333, 0.1682], ["Ga", 0.5, 0.3333, 0.1682], ["Ga", 0.6667, 0.6667, 0.1682], ["Ga", 0.8333, 1.0, 0.1682], ["Ga", 0.6667, 0.1667, 0.1682], ["Ga", 0.8333, 0.5, 0.1682], ["Ga", 0.0, 0.8333, 0.1682], ["Ga", 1.0, 0.3333, 0.1682], ["N", 0.0, 0.5, 0.1821], ["N", 0.1667, 0.8333, 0.1821], ["N", 0.0, 0.0, 0.1821], ["N", 0.1667, 0.3333, 0.1821], ["N", 0.3333, 0.6667, 0.1821], ["N", 0.3333, 0.1667, 0.1821], ["N", 0.5, 0.5, 0.1821], ["N", 0.6667, 0.8333, 0.1821], ["N", 0.5, 0.0, 0.1821], ["N", 0.6667, 0.3333, 0.1821], ["N", 0.8333, 0.6667, 0.1821], ["N", 0.8333, 0.1667, 0.1821], ["Ga", 0.0, 0.5, 0.2243], ["Ga", 0.1667, 0.8333, 0.2243], ["Ga", 0.0, 0.0, 0.2243], ["Ga", 0.1667, 0.3333, 0.2243], ["Ga", 0.3333, 0.6667, 0.2243], ["Ga", 0.3333, 0.1667, 0.2243], ["Ga", 0.5, 0.5, 0.2243], ["Ga", 0.6667, 0.8333, 0.2243], ["Ga", 0.5, 0.0, 0.2243], ["Ga", 0.6667, 0.3333, 0.2243], ["Ga", 0.8333, 0.6667, 0.2243], ["Ga", 0.8333, 0.1667, 0.2243], ["N", 0.1667, 0.6667, 0.2381], ["N", 0.3333, 1.0, 0.2381], ["N", 0.1667, 0.1667, 0.2381], ["N", 0.3333, 0.5, 0.2381], ["N", 0.5, 0.8333, 0.2381], ["N", 0.5, 0.3333, 0.2381], ["N", 0.6667, 0.6667, 0.2381], ["N", 0.8333, 1.0, 0.2381], ["N", 0.6667, 0.1667, 0.2381], ["N", 0.8333, 0.5, 0.2381], ["N", 0.0, 0.8333, 0.2381], ["N", 1.0, 0.3333, 0.2381], ["H", 0.3333, 1.0, 0.2602], ["H", 0.1667, 0.1667, 0.2602], ["H", 0.3333, 0.5, 0.2602], ["H", 0.5, 0.8333, 0.2602], ["H", 0.6667, 0.6667, 0.2602], ["H", 0.6667, 0.1667, 0.2602], ["H", 0.8333, 0.5, 0.2602], ["H", 0.0, 0.8333, 0.2602], ["H", 1.0, 0.3333, 0.2602], ["O", 0.6259, 0.0318, 0.7694], ["O", 0.0089, 0.5206, 0.9584], ["Mg", 0.5427, 0.9218, 0.7354], ["O", 0.1592, 0.6477, 0.8616], ["O", 0.0905, 0.0089, 0.7745], ["O", 0.9978, 0.6613, 0.9057], ["Be", 0.5223, 0.3075, 0.7935], ["O", 0.1983, 0.869, 0.644], ["O", 0.7321, 0.4797, 0.9076], ["O", 0.8555, 0.7193, 0.643], ["O", 0.4715, 0.1602, 0.7843], ["Be", 0.8242, 0.8286, 0.9527], ["Be", 0.6066, 0.514, 0.9009], ["O", 0.849, 0.3797, 0.8044], ["O", 0.8993, 0.8461, 0.8337], ["Be", 0.3014, 0.5176, 0.9484], ["Be", 0.6491, 0.9524, 0.9506], ["Be", 0.2776, 0.8106, 0.7617], ["Be", 0.7053, 0.207, 0.9468], ["Be", 0.0083, 0.7349, 0.7299], ["Be", 0.1544, 0.5443, 0.6601], ["O", 0.972, 0.5676, 0.7296], ["Be", 0.9967, 0.1555, 0.6583], ["Be", 0.5447, 0.3956, 0.8499], ["O", 0.5019, 0.0289, 0.6484], ["Be", 0.6725, 0.2687, 0.7111], ["Mg", 0.0051, 0.4394, 0.8607], ["Be", 0.8329, 0.2348, 0.8085], ["O", 0.1539, 0.0598, 0.8289], ["Be", 0.8178, 0.2514, 0.898], ["Be", 0.8239, 0.0254, 0.9164], ["O", 0.3553, 0.7361, 0.7478], ["Mg", 0.0335, 0.374, 0.9328], ["O", 0.5704, 0.5185, 0.8681], ["O", 0.4149, 0.2566, 0.8569], ["O", 0.9181, 0.1812, 0.9109], ["O", 0.3819, 0.5099, 0.7414], ["Be", 0.8596, 0.4903, 0.7069], ["O", 0.972, 0.9928, 0.6481], ["O", 0.607, 0.7743, 0.7386], ["Be", 0.5747, 0.5144, 0.8046], ["O", 0.4922, 0.6986, 0.6855], ["O", 0.8667, 0.5057, 0.8555], ["Mg", 0.2536, 0.81, 0.8346], ["O", 0.9865, 0.7659, 0.6922], ["O", 0.6607, 0.9349, 0.9173], ["O", 0.6797, 0.8394, 0.6436], ["Be", 0.2112, 0.3695, 0.8937], ["Be", 0.6395, 0.803, 0.7054], ["O", 0.2656, 0.2292, 0.7428], ["O", 0.5484, 0.5483, 0.6459], ["O", 0.5773, 0.9768, 0.8663], ["O", 0.8712, 0.7414, 0.7391], ["Be", 0.0687, 0.7057, 0.8762], ["Mg", 0.8688, 0.4032, 0.7605], ["Mg", 0.3316, 0.3047, 0.9397], ["Mg", 0.6715, 0.0057, 0.6627], ["O", 0.8572, 0.8974, 0.9179], ["O", 0.9247, 0.4094, 0.9027], ["Be", 0.7008, 0.0963, 0.8517], ["O", 0.9718, 0.964, 0.9624], ["O", 0.7729, 0.5439, 0.69], ["O", 0.8115, 0.6806, 0.9612], ["Mg", 0.3742, 0.1901, 0.712], ["O", 0.6697, 0.8138, 0.9631], ["Mg", 0.5062, 0.0003, 0.9028], ["Mg", 0.3453, 0.4909, 0.7006], ["O", 0.1835, 0.3611, 0.96], ["O", 0.7476, 0.7712, 0.6876], ["Be", 0.0574, 0.9187, 0.8432], ["O", 0.9756, 0.1693, 0.6903], ["Be", 0.3768, 0.7276, 0.6741], ["Be", 0.3858, 0.2383, 0.8922], ["O", 0.2986, 0.6476, 0.6458], ["Be", 0.1176, 0.107, 0.7506], ["Be", 0.5167, 0.1842, 0.6574], ["O", 0.7726, 0.9017, 0.7941], ["O", 0.1753, 0.5119, 0.6921], ["O", 0.3222, 0.6627, 0.9613], ["O", 0.6748, 0.2851, 0.7437], ["O", 0.6158, 0.6521, 0.9163], ["O", 0.3035, 0.1387, 0.9614], ["Be", 0.2982, 0.2747, 0.659], ["Be", 0.3657, 0.3793, 0.7564], ["O", 0.9118, 0.1668, 0.793], ["Mg", 0.5015, 0.017, 0.8037], ["O", 0.3734, 0.2006, 0.644], ["Mg", 0.3096, 0.6548, 0.8865], ["Be", 0.8563, 0.9112, 0.8594], ["O", 0.4552, 0.6915, 0.8595], ["O", 0.0108, 0.4928, 0.6454], ["Mg", 0.8315, 0.3308, 0.6565], ["Be", 0.8223, 0.8401, 0.656], ["O", 0.2008, 0.852, 0.9622], ["Be", 0.8674, 0.0661, 0.7112], ["Be", 0.5713, 0.646, 0.8535], ["Be", 0.5865, 0.6511, 0.9478], ["O", 0.828, 0.3409, 0.6975], ["O", 0.2499, 0.2552, 0.8986], ["O", 0.4926, 0.3347, 0.9157], ["Be", 0.9476, 0.1937, 0.7605], ["O", 0.8335, 0.2206, 0.8643], ["Be", 0.8853, 0.6607, 0.6701], ["Be", 0.6296, 0.3299, 0.9205], ["Mg", 0.0987, 0.9306, 0.6693], ["O", 0.9353, 0.0658, 0.7414], ["O", 0.6209, 0.6519, 0.8191], ["O", 0.1385, 0.966, 0.9201], ["O", 0.3336, 0.8211, 0.6899], ["Be", 0.4496, 0.6661, 0.7469], ["O", 0.627, 0.4098, 0.8199], ["O", 0.1213, 0.8602, 0.8653], ["O", 0.4694, 0.4065, 0.783], ["Be", 0.3042, 0.9304, 0.7162], ["Mg", 0.1413, 0.6969, 0.9348], ["Be", 0.222, 0.9903, 0.9487], ["Be", 0.789, 0.4403, 0.8274], ["Be", 0.6972, 0.8044, 0.9042], ["Be", 0.2059, 0.9579, 0.8922], ["O", 0.3625, 0.0703, 0.8903], ["Be", 0.5536, 0.1397, 0.7564], ["Mg", 0.8541, 0.5476, 0.9409], ["O", 0.767, 0.1202, 0.9611], ["O", 0.377, 0.3469, 0.6864], ["O", 0.7027, 0.9777, 0.703], ["Mg", 0.5822, 0.4213, 0.6715], ["O", 0.5046, 0.947, 0.9604], ["O", 0.2457, 0.4937, 0.9145], ["O", 0.987, 0.3309, 0.748], ["Be", 0.3858, 0.8106, 0.9465], ["Mg", 0.0082, 0.3434, 0.7078], ["O", 0.9624, 0.0624, 0.8641], ["Be", 0.3177, 0.9247, 0.6677], ["O", 0.7038, 0.819, 0.8691], ["Mg", 0.1754, 0.1954, 0.8578], ["Mg", 0.2591, 0.0298, 0.7953], ["Mg", 0.9826, 0.0312, 0.8053], ["O", 0.2823, 0.8528, 0.7927], ["Be", 0.0072, 0.9597, 0.9299], ["Be", 0.8287, 0.7143, 0.7073], ["O", 0.3839, 0.008, 0.8351], ["Be", 0.5931, 0.6895, 0.6619], ["O", 0.6933, 0.3332, 0.9588], ["O", 0.664, 0.1997, 0.9143], ["O", 0.6977, 0.0969, 0.819], ["O", 0.4587, 0.5158, 0.9605], ["Mg", 0.8066, 0.8593, 0.7546], ["Be", 0.3921, 0.1058, 0.8571], ["Be", 0.9574, 0.1917, 0.8758], ["O", 0.4401, 0.0305, 0.7337], ["O", 0.8436, 0.1637, 0.6438], ["O", 0.6582, 0.3207, 0.6426], ["O", 0.3376, 0.8047, 0.9151], ["Be", 0.7574, 0.7889, 0.8155], ["O", 0.1604, 0.2749, 0.6461], ["O", 0.2721, 0.0101, 0.6911], ["Be", 0.7349, 0.0259, 0.7915], ["O", 0.1113, 0.3355, 0.8675], ["Be", 0.867, 0.5108, 0.8902], ["Be", 0.5728, 0.8398, 0.8643], ["O", 0.1777, 0.8168, 0.7367], ["O", 0.5512, 0.2379, 0.6902], ["Mg", 0.1876, 0.6558, 0.7198]]}, "definitions": "The barrier for holes is the channel's valence edge less the insulator's, and that for electrons is the insulator's conduction edge less the channel's. By our own rule, the glass's valence edge passes over one filled level for every 20 anions, which in oxides usually puts it 0.2 to 0.7 eV under the highest, and with nitrogen can put it further. Its conduction edge passes over up to as many empty levels that are spread over fewer than ten atoms.", "run_times": ["r²SCAN and HSE06 on the channel's crystal (4 atoms): 11 s on 16 vCPUs (Intel Xeon).", "melt, quench and vibrations of the glass with PET-MAD, 6 runs (146 atoms): 2,640 to 3,391 s each on 4 vCPUs (AMD EPYC).", "r²SCAN relaxation of the glass in the DFT code, 6 runs (146 atoms): 229 to 534 s each on 16 vCPUs (AMD EPYC, Intel Xeon).", "levels of the glass in the DFT code, once with HSE06 and twice with dielectric-dependent PBE0, 6 runs (146 atoms): 226 to 505 s each on 16 vCPUs (AMD EPYC, Intel Xeon).", "melt and quench of the insulator on the channel with PET-MAD, 10 runs (331 atoms): 996 to 1,962 s each on 16 vCPUs (AMD EPYC, Intel Xeon).", "r²SCAN relaxation of the stack in the DFT code, 10 runs (421 atoms): 362 to 646 s each on 16 vCPUs (AMD EPYC, Intel Xeon)."]}